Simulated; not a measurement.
{"formula": "NaVH3BP2O10", "space_group": "C2/c", "property": "dielectric response", "method": {"name": "r²SCAN+U (U = 1 eV on V) finite displacements for the vibrations and the Born charges, by forces and Berry phases, and HSE06 perturbation theory for the electronic permittivity, at 0 K, in its magnetic order", "program": "dft", "known_error": "In our tests of this method on magnetic insulators in which HSE06 gave a value, most of them with a U, the electronic permittivity was typically 5% from the measured one (12 crystals, whose mean errors reached 10%), and the static one typically 7% (15, many measured at room temperature, whose mean errors reached 21%), but no tested crystal was molecular or hydrogen-bonded."}, "notes": ["Perturbation theory here doesn't take r²SCAN with spin, so the electronic permittivity is HSE06's, on the same structure.", "The indices and the reflectance, at normal incidence, hold well below the gap and above the vibrations, and the polarisability is by Clausius and Mossotti's relation. A single permittivity is a mean over directions, and the single index and the reflectance follow from the mean electronic permittivity. The principal indices are listed lowest first, and the birefringence is their spread.", "Tensors have x along a and y in the plane of a and b, and a Born tensor is that of the atom at its site's listed position, with a row for each direction of the field. An element's sites are numbered in the structure's order.", "The listed frequencies are harmonic, at Γ and transverse, with each degenerate set given once, and a negative one is imaginary. Stability away from Γ wasn't calculated.", "The remaining notes are on the crystal's structure and ground state.", "In our tests on oxides, the gap in r²SCAN with a U missed measured ones by 0.5 eV on average, and was about as often too wide as too narrow.", "r²SCAN+U can choose the wrong magnetic order, or give one to a crystal that really has none."], "caution": "Some of these results are doubtful; see the notes after them.", "values": {"static_permittivity": null, "electronic_permittivity": 2.71, "ionic_permittivity": null, "refractive_index": 1.65, "principal_refractive_indices": [1.607, 1.653, 1.674], "birefringence": 0.066, "reflectance_below_the_gap": 0.059, "electronic_polarisability_Å3_per_formula_unit": 15.2, "static_permittivity_tensor": null, "electronic_permittivity_tensor": [[2.66, 0, -0.1], [0, 2.73, 0], [-0.1, 0, 2.72]], "born_charges_e": [{"site": "Na", "mean": 1.19, "tensor": [[1.25, 0, 0.02], [0, 1.16, 0], [0.03, 0, 1.14]]}, {"site": "V", "mean": 3.55, "tensor": [[2.76, -0.37, -0.54], [0.57, 3.79, -0.03], [-0.17, 0.18, 4.09]]}, {"site": "H1", "mean": 1.04, "tensor": [[1.65, 0.67, -0.5], [1.12, 0.81, -0.44], [-1.15, -0.56, 0.67]]}, {"site": "H2", "mean": 0.56, "tensor": [[0.75, 0.23, -0.1], [0.21, 0.5, 0.01], [-0.05, 0.03, 0.42]]}, {"site": "B", "mean": 2.58, "tensor": [[2.77, 0, 0.44], [0, 2.48, 0], [0.26, 0, 2.51]]}, {"site": "P", "mean": 3.75, "tensor": [[3.37, -0.36, -0.27], [-0.56, 4.04, 0.32], [-0.42, 0.44, 3.84]]}, {"site": "O1", "mean": -1.38, "tensor": [[-1.38, 0.23, -0.25], [0.16, -1.22, 0.48], [-0.26, 0.48, -1.54]]}, {"site": "O2", "mean": -1.69, "tensor": [[-2.54, 0.5, -0.42], [0.58, -1.37, 0.03], [-0.42, 0.01, -1.15]]}, {"site": "O3", "mean": -1.76, "tensor": [[-1.74, -0.1, 0.27], [-0.35, -1.8, 0.65], [0.6, 0.7, -1.76]]}, {"site": "O4", "mean": -1.81, "tensor": [[-1.28, -0.31, 0.3], [-0.44, -2.6, 0.77], [0.34, 0.88, -1.53]]}, {"site": "O5", "mean": -1.85, "tensor": [[-1.41, 0.37, 0.76], [0.32, -1.66, -0.82], [0.71, -0.82, -2.48]]}], "infrared_active_frequencies_cm-1": [-561, -504, 120, 128, 131, 134, 139, 152, 167, 177, 183, 197, 200, 255, 257, 270, 282, 312, 317, 344, 355, 403, 408, 421, 426, 462, 487, 490, 512, 522, 543, 562, 598, 607, 620, 655, 665, 733, 868, 932, 955, 1001, 1024, 1033, 1060, 1067, 1107, 1162, 1163, 1208, 1210, 1231, 1286, 1512, 1515, 3570, 3575], "permittivity_that_each_adds": null, "other_optical_frequencies_cm-1": [110, 123, 129, 135, 149, 167, 170, 175, 181, 184, 213, 234, 279, 294, 313, 323, 360, 397, 403, 470, 475, 487, 491, 532, 548, 577, 597, 604, 609, 642, 657, 667, 732, 885, 915, 931, 1006, 1015, 1029, 1040, 1086, 1102, 1140, 1176, 1211, 1271, 3570, 3572], "highest_polar_longitudinal_frequency_cm-1": 3589}, "structure": {"cell": {"a": 10.396, "b": 8.25, "c": 9.13, "beta": 116.09}, "sites": [["Na", "4e", 0, 0.1338, 0.25], ["V", "4c", 0.25, 0.25, 0], ["H", "4d", 0.25, 0.25, 0.5], ["H", "8f", -0.0146, 0.3251, 0.9233], ["B", "4e", 0, 0.5263, 0.25], ["P", "8f", 0.2217, 0.0687, 0.6758], ["O", "8f", 0.0588, 0.3759, 0.8998], ["O", "8f", 0.1122, 0.4182, 0.2511], ["O", "8f", 0.1613, 0.197, 0.5386], ["O", "8f", 0.171, 0.102, 0.1115], ["O", "8f", 0.1721, 0.1047, 0.8063]], "relaxed_in": "r²SCAN+U (U = 1 eV on V)", "starting_structure": "a measured one from the Crystallography Open Database"}, "ground_state": {"method": "r²SCAN+U", "program": "dft", "energy_above_hull_meV_per_atom": 0, "magnetic_order": "antiferromagnetic"}, "notes_on_the_results": {"notes": ["The static permittivity is too unsure to count as a result. A vibration at Γ is imaginary, at 561i cm⁻¹, so in r²SCAN+U the crystal would distort, unless zero-point motion or heat holds it. The ions' response holds only at a minimum. Moving the atoms along the vibration at 561i cm⁻¹ would lower the space group to Cc. From the electrons and the real vibrations alone, the static permittivity would be 7.33 along b, and from 5.41 to 8.31 in the plane of a and c, with a mean of 7.02. That leaves out a polar vibration that came out imaginary or at zero, so a real crystal's value may be far higher for a field along that vibration's dipole.", "The lowest optical vibration's kinetic energy is 62% H, 20% P and 12% O, and the highest one's 94% H.", "By site, the lowest vibration's kinetic energy is 61% H1 and 20% P.", "A proton lies in a short hydrogen bond, which harmonic vibrations describe poorly.", "The structure's symmetry forbids piezoelectricity.", "For comparison, the crystal was relaxed again and calculated wholly in PBEsol, with a U of 2.4 eV on V. Its volume there is the same. Its gap on the k-mesh is then 1.79 eV. That gives a mean electronic permittivity of 2.99 and no firm static one, with the lowest vibration at 274i cm⁻¹. That relaxation, and any run in PBEsol with phonons or Berry phases, count in this record's times, but not in its values."]}, "run_times": {"this_property": ["r²SCAN+U finite-difference Γ-point phonons with their ground state (36 atoms, 48 k-points, spin-polarised): 48 min on 16 vCPUs (AMD EPYC).", "r²SCAN+U single point with Berry-phase polarisation, 55 runs (36 atoms, 100 k-points, spin-polarised): 37 to 90 s each on 16 vCPUs (AMD EPYC), summing to 61 min.", "HSE06 single point (36 atoms, 16 k-points, spin-polarised): 7.3 min on 16 vCPUs (AMD EPYC).", "HSE06 DFPT permittivity and Born charges with their ground state (36 atoms, 16 k-points, further k-points of its own for the field's response, spin-polarised): 7.2 min on 32 vCPUs (AMD EPYC).", "PBEsol+U single point, 3 runs (36 atoms, spin-polarised): from 9 s (32 k-points) to 36 s (128 k-points) on 16 vCPUs (AMD EPYC), summing to 56 s.", "PBEsol+U search for the lowest filling of the orbitals (36 atoms, 9 k-points, spin-polarised, light settings): 61 s on 4 vCPUs (AMD EPYC).", "PBEsol+U relaxation (36 atoms, 32 k-points, spin-polarised, 11 steps): 36 s on 16 vCPUs (AMD EPYC).", "PBEsol+U single point with band energies, 2 runs (36 atoms, 128 k-points, spin-polarised): 34 s (bands at 41 k-points) and 58 s (bands at 134 k-points) on 16 vCPUs (AMD EPYC).", "PBEsol+U DFPT Γ-point phonons, permittivity and Born charges with their ground state (36 atoms, 48 k-points, further k-points of its own for the field's response, spin-polarised): 7.8 min on 16 vCPUs (AMD EPYC).", "Together these used 38 vCPU-hours."]}}